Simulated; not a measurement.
{"formula": "FeNi5As", "space_group": "P4/mmm", "property": "plasma frequency and Fermi velocity", "method": {"name": "r²SCAN", "program": "The DFT code and BoltzTraP2 26.3.1", "known_error": "In our tests on 28 metals, its plasma frequencies missed the measured ones by 13% in the median and were mostly too high, most of all in the magnets Fe and FeSn, at 1.7 and 2.6 times the measured."}, "notes": ["BoltzTraP2 interpolated the bands from 5481 irreducible k-points. The sums over the Fermi surface are at 300 K, without spin–orbit coupling. The plasma frequency is Drude's, unscreened. All electrons are taken to have one mean free path λ, which isn't calculated. Correlations that make electrons heavier are left out.", "These are the figures of the magnetic order that is given, and can change much with that order.", "The remaining notes are on the crystal's structure and ground state.", "r²SCAN puts the magnetic metals Cr, Fe and Co too low in energy beside many of their compounds, so one that has been made can seem unstable, most of all where that element is among its competing phases.", "r²SCAN can give a metal moments that are too large, or that the real one lacks, and can choose the wrong order."], "structure": {"cell": {"a": 3.594, "c": 6.433}, "sites": [["Fe", "1a", 0, 0, 0], ["Ni", "1c", 0.5, 0.5, 0], ["Ni", "4i", 0, 0.5, 0.2659], ["As", "1d", 0.5, 0.5, 0.5]], "relaxed_in": "r²SCAN", "starting_structure": "a calculated one from the Alexandria database"}, "values": {"plasma_frequency_eV": 2.27, "rms_fermi_velocity_1e5_m_per_s": 2.72, "resistivity_times_mean_free_path_1e-16_ohm_m2": 29.5, "lowest_plasma_frequency_eV": 2.21, "highest_plasma_frequency_eV": 2.37, "resistivity_times_mean_free_path_along_best_axis_1e-16_ohm_m2": 28.8, "resistivity_times_mean_free_path_along_worst_axis_1e-16_ohm_m2": 31.0}, "ground_state": {"method": "r²SCAN", "program": "dft", "energy_above_hull_meV_per_atom": 43, "magnetic_order": "antiferromagnetic"}, "notes_on_the_results": {"notes": ["The plasma frequency is 2.21 eV in the ab plane and 2.37 along c, with a root mean square of 2.27. On their own k-mesh, these sums have 0.31 states per eV and atom at the Fermi level.", "The resistivity times λ is 28.8 × 10⁻¹⁶ Ω m² in the ab plane and 31.0 along c, with a harmonic mean of 29.5."]}, "run_times": {"this_property": ["r²SCAN single point with band energies, 33 runs (14 atoms, 512 k-points, spin-polarised): from 18 s (bands at 60 k-points) to 73 s (bands at 320 k-points) on 16 vCPUs, summing to 24 min.", "BoltzTraP2, band interpolation and Boltzmann transport, 5 runs (14 atoms, 20 bands): from 6 s (60 irreducible k-points) to 55 s (1,995 irreducible k-points) on 4 vCPUs (AMD EPYC), summing to 91 s.", "BoltzTraP2, band interpolation and Boltzmann transport (14 atoms, 20 bands, 5,481 irreducible k-points): 2.4 min on 32 vCPUs (Intel Xeon).", "Together these used 7.8 vCPU-hours."]}}